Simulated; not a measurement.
{"formula": "Sc3WMn8", "space_group": "P1", "property": "Bader charges", "method": {"name": "r²SCAN, with Bader's analysis of the density", "program": "our DFT code", "known_error": "In our tests on over 100 crystals, our DFT code's and VASP's mean charges of an element differed by 0.01 e in the median, and by about 0.3 e at most, in perchlorates, where our DFT code's match a calculation with all the electrons."}, "notes": ["Sites are numbered by element in the order of the structure's list, and are given only where an element's atoms differ by 0.05 e or more.", "A Bader charge is not an oxidation state: in a salt it's usually smaller, and in an alloy it also counts how the atoms share the space.", "Our own script averages the atoms' charges, and gives any maximum of the density on a bond between two like atoms of a non-metal or metalloid to those atoms.", "Electrons between the atoms, as in an electride, count as an atom's unless the density has a maximum there.", "The values leave out spin–orbit coupling.", "The remaining notes are on the crystal's structure and ground state.", "r²SCAN can give a metal moments that are too large, or that the real one lacks, and can choose the wrong order.", "r²SCAN's large moments on Mn made several metals' volumes over 5% too large in our tests."], "values": {"mean_charges_e": {"Sc": 1.45, "W": -0.63, "Mn": -0.47}, "charges_of_unlike_sites_e": {"Sc1": 1.49, "Sc2": 1.42, "Sc3": 1.45, "Mn1": -0.38, "Mn2": -0.54, "Mn3": -0.4, "Mn4": -0.24, "Mn5": -0.5, "Mn6": -0.4, "Mn7": -0.51, "Mn8": -0.76}, "mean_basin_volumes_Å3": {"Sc": 11.5, "W": 22.9, "Mn": 16.6}}, "structure": {"cell": {"a": 5.114, "b": 5.114, "c": 8.855, "alpha": 73.31, "beta": 89.39, "gamma": 60.24}, "sites": [["Sc", "1a", 0, 0, 0], ["Sc", "1a", 0.1252, 0.7496, 0.379], ["Sc", "1a", 0.4948, 0.019, 0.5163], ["W", "1a", 0.6103, 0.7975, 0.8797], ["Mn", "1a", 0.0511, 0.3872, 0.7102], ["Mn", "1a", 0.0542, 0.3717, 0.1852], ["Mn", "1a", 0.0649, 0.889, 0.6974], ["Mn", "1a", 0.3109, 0.3895, 0.943], ["Mn", "1a", 0.5599, 0.8842, 0.1888], ["Mn", "1a", 0.5607, 0.3995, 0.7022], ["Mn", "1a", 0.5677, 0.3907, 0.1781], ["Mn", "1a", 0.8072, 0.3874, 0.4443]], "relaxed_in": "r²SCAN", "starting_structure": "a calculated one from the Alexandria database"}, "ground_state": {"method": "r²SCAN", "program": "our DFT code", "energy_above_hull_meV_per_atom": 84, "magnetic_order": "antiferromagnetic"}, "notes_on_the_results": {"notes": ["The remaining notes are on the crystal's structure and ground state.", "The crystal's relaxation began in space group R3m with 12 atoms in the primitive cell, and didn't keep that symmetry."]}, "run_times": {"this_property": ["Our DFT code, r²SCAN single point with Bader charges (24 atoms, 392 k-points, spin-polarised): 28 min on 16 vCPUs (AMD EPYC)."]}}